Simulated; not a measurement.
{"formula": "MgZn2Se3", "space_group": "Cc", "property": "point defect", "of": {"defect": "interstitial H"}, "method": {"name": "DD-RSH-CAM supercell at one k-point, with the atoms held where r²SCAN left them after a search in PBEsol, and corrected for its size", "program": "VASP 6.6.1, with our DFT code for the band gap and the permittivities, and pydefect 0.10.1 for the correction", "known_error": "Hydrogen's levels were 0.13 eV from measured ones on average in eight semiconductors."}, "notes": ["Charges from +1 to −1 were calculated, in a supercell of 48 atoms whose images lie 10.8 Å apart. There, at one mean-value k-point, away from Γ, VASP relaxed eleven defect structures with PBEsol, and then, with r²SCAN, the best at each charge that the defect held. A relaxation stops, often at its first step in the second functional, once it is predicted to gain under 4 meV more in the first or 8 meV in the second, and that gain is counted. One that runs out of steps may have up to 50 meV left. The size correction (after Kumagai and Oba) uses a static permittivity of 8.4 to 8.5 by axis.", "VASP then ran DD-RSH-CAM on four of the defect's structures and on the perfect cell, with the atoms held. Those are the states that were stable in r²SCAN or might become so, and the hybrid hasn't tested any other charge. The valence-band top is the perfect cell's highest level, moved by r²SCAN's step from its k-point to the true top, and the gap of 3.5 eV is DD-RSH-CAM's by our DFT code. DD-RSH-CAM's share of exact exchange falls from 100% at short range to 18% at long range, which is the inverse of the crystal's electronic permittivity, and is half way between at 0.4 Å.", "Only its likeliest places were calculated, so a lower one may have been missed. Only the nearest neighbours are listed, so longer bonds may be left out.", "The remaining notes are on the crystal's structure and ground state.", "The gap in r²SCAN is typically 20 to 30% too narrow, by our tests."], "structure": {"cell": {"a": 7.051, "b": 12.238, "c": 7.042, "beta": 109.34}, "sites": [["Mg", "4a", 0, 0.0856, 0], ["Zn", "4a", 0.0007, 0.2527, 0.5005], ["Zn", "4a", 0.0019, 0.4172, 0.0005], ["Se", "4a", 0.37, 0.411, 0.1162], ["Se", "4a", 0.3714, 0.2432, 0.629], ["Se", "4a", 0.3861, 0.0824, 0.1296]], "relaxed_in": "r²SCAN", "starting_structure": "a calculated one from the Alexandria database"}, "values": {"host_band_gap_eV": 3.52, "stable_charges": [1, -1], "transition_levels": [{"charges": "+1/-1", "above_valence_band_eV": 2.11, "below_conduction_band_eV": 1.41}]}, "ground_state": {"method": "r²SCAN", "program": "our DFT code", "energy_above_hull_meV_per_atom": 13, "magnetic_order": "none"}, "notes_on_the_results": {"notes": ["As the Fermi level rises through the gap, the defect's charge goes from +1 to −1. (+1/−1) lies 2.11 eV above the valence-band top and 1.41 eV below the conduction-band bottom. It takes more than one electron at once (negative U), and there the charge 0 lies 0.70 eV higher.", "Counting from the valence-band top, the study from r²SCAN's energies, in HSE06's gap of 2.8 eV, has (+1/−1) at 1.60 eV. That puts (+1/−1) 1.18 eV below HSE06's conduction-band bottom.", "At a charge of +1, it has 1 Se at 1.49 Å. At a charge of −1, it has 1 Zn at 1.75 Å and 2 Mg at 2.06 Å, and one Zn atom has moved 0.8 Å towards it."]}, "run_times": {"this_property": ["Our DFT code, r²SCAN DFPT permittivity and Born charges with their ground state (12 atoms, 60 k-points, 5×5×5 k-mesh for the density and further k-points of its own for the field's response): 1.7 min on 16 vCPUs (Intel Xeon).", "Our DFT code, RPA@r²SCAN dielectric matrix at one q-point with its ground state (12 atoms, 3 k-points, 1,196 empty bands, 150 eV screening cutoff): 59 s on 16 vCPUs (AMD EPYC).", "Our DFT code, DD-RSH-CAM single point (12 atoms, 36 k-points): 2.3 min on 16 vCPUs (Intel Xeon).", "Our DFT code, r²SCAN single point (12 atoms, 36 k-points): 13 s on 4 vCPUs (AMD EPYC).", "Our DFT code, HSE06 single point (12 atoms, 36 k-points): 69 s on 16 vCPUs (AMD EPYC).", "Our DFT code, r²SCAN single point with band energies (12 atoms, 4×4×4 k-mesh, bands at 4 k-points): 18 s on 4 vCPUs (AMD EPYC).", "Our DFT code, r²SCAN DFPT Γ-point phonons, permittivity and Born charges with their ground state (12 atoms, 60 k-points, 5×5×5 k-mesh for the density and further k-points of its own for the field's response): 1.8 min on 16 vCPUs (AMD EPYC).", "pydefect, finite-size charge corrections, 17 runs: 2 to 4 s each on 4 vCPUs (AMD EPYC), summing to 53 s.", "Its runs, timed or not, include those on the perfect crystal, and the semilocal search for the defect's structures."]}}